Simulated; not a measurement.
{"formula": "CaCu5P2", "space_group": "Immm", "property": "relaxed structure and formation energy", "method": {"name": "r²SCAN", "program": "dft", "known_error": "On compounds other than oxides and halides in our tests, it missed measured formation enthalpies by 0.06 eV per atom and volumes by 1.6% on average. Its competing phases and elements may have used any of our builds. Put on one zero, their energies agreed within 0.13 meV per atom in nine of ten, but about one magnetic run in fifty ended in another state."}, "notes": ["A learned potential took the relaxation's first steps, and DFT finished it. No distortion of lower symmetry was looked for, except any that an order of spins or orbitals brings, so the crystal may be unstable against one.", "The hull is built from a list of measured and predicted phases of these elements, in the same method. Most of those were relaxed by a learned potential and then loosely by DFT, which in a few left the potential's cell as it was.", "In our tests the cohesive energies of 22 transition metals missed by 0.4 eV per atom on average, and a compound carries its elements' errors in proportion.", "The states at the Fermi level are averaged over about 0.1 eV.", "A label such as Cu1 counts that element's sites, in the structure's order.", "The formation energy is relative to fcc Ca, fcc Cu and black P (measured enthalpies usually start from red P or else from white P, which lies higher).", "Our list of phases has no other structure of this formula, so none was compared."], "structure": {"cell": {"a": 3.851, "b": 6.669, "c": 8.88}, "sites": [["Ca", "2a", 0, 0, 0], ["Cu", "2d", 0.5, 0, 0.5], ["Cu", "8l", 0, 0.1826, 0.3505], ["P", "4j", 0.5, 0, 0.2458]], "relaxed_in": "r²SCAN", "before_relaxation": {"source": "a calculated one from the Alexandria database", "space_group": "Immm", "cell": {"a": 3.874, "b": 6.748, "c": 8.946}, "sites": [["Ca", "2a", 0, 0, 0], ["Cu", "2d", 0.5, 0, 0.5], ["Cu", "8l", 0, 0.1838, 0.3498], ["P", "4j", 0.5, 0, 0.2456]]}}, "values": {"formation_energy_eV_per_atom": -0.388, "energy_above_hull_meV_per_atom": 61, "cohesive_energy_eV_per_atom": 3.93, "band_gap_eV": 0.0, "states_at_fermi_level_per_eV_per_atom": 0.29, "unenhanced_sommerfeld_coefficient_mJ_per_K2_per_mol_of_atoms": 0.68, "density_g_per_cm3": 6.11, "volume_Å3_per_atom": 14.25, "magnetic_order": "none", "dimensions_of_bonding": 3, "is_polar": false, "nearest_neighbours_Å": {"Cu–P": 2.26, "Ca–P": 2.91}, "neighbours": {"Ca": "4 P at 2.91 Å [CaP₄ square, angles 83 to 97°]", "Cu1": "2 P at 2.26 Å (180° apart) and 8 Cu at 2.64 Å", "Cu2": "3 P (1 at 2.28 and 2 at 2.46 Å) and 6 Cu at 2.44 to 2.78 Å", "P": "7 Cu (1 at 2.26, 2 at 2.28 and 4 at 2.46 Å) and 2 Ca at 2.91 Å"}, "shortest_distances_of_other_pairs_Å": {"Ca–Cu": 3.15, "Ca–Ca": 3.85}, "lowest_mixture_of_other_formulas": [{"formula": "CaCu4P2", "space_group": "P4_2/mnm", "share_of_atoms": 0.875, "formation_energy_eV_per_atom": -0.514, "structure_is_from": "the Materials Project"}, {"formula": "Cu", "share_of_atoms": 0.125}], "energy_above_that_mixture_meV_per_atom": 61}, "notes_on_the_results": {"notes": ["Through its 4 P, Ca shares edges with 2 Ca and 4 Cu, and corners with 20 Cu. Through its 2 P, Cu1 shares corners with 4 Ca and 12 Cu (Cu–P–Cu 68 to 112°). Through its 3 P, Cu2 shares edges with 1 Ca and 3 Cu, and corners with 4 Ca and 12 Cu (Cu–P–Cu 68 to 136°).", "No lower state came from starting with parallel spins."]}, "run_times": {"relaxation_and_ground_state": ["The learned potential PET-MAD, first guess at the structure, which DFT may not use (8 atoms): 13 s on 4 vCPUs (AMD EPYC).", "r²SCAN single point, 5 runs (8 atoms): from 8 s (80 k-points, spin-polarised) to 18 s (864 k-points) on 4 vCPUs (AMD EPYC), summing to 65 s.", "r²SCAN relaxation, 2 runs (8 atoms, 5 steps): 9 s (360 k-points) and 12 s (864 k-points) on 16 vCPUs (AMD EPYC).", "r²SCAN single point with band energies (8 atoms, 360 k-points, bands at 356 k-points): 11 s on 16 vCPUs (AMD EPYC).", "Together these used 14 vCPU-minutes."]}}